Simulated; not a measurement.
{"formula": "ZnF2", "space_group": "P4_2/mnm", "property": "relaxed structure and ground state", "method": {"name": "vdW-DF3-opt2", "program": "VASP 6.6.1", "in_general": "The crystal is relaxed with density functional theory in VASP, a plane-wave PAW code, using vdW-DF3-opt2, a nonlocal van der Waals functional, with spin. DFT starts from a learned potential's guess (PET-MAD or PET-OMat) where that lies near the starting structure, and from the starting structure too where the guess goes far. A few collinear magnetic orders are tried wherever a moment survives, and the relaxation keeps the starting symmetry unless such an order lowers it. All this is at 0 K, for perfectly ordered crystals, without zero-point energy, spin–orbit coupling or a Hubbard U. VASP gives the energies, forces and stresses, and our own optimiser moves the atoms and the cell, with the stress corrected for the finite cutoff."}, "values": {"volume_Å3_per_atom": 11.78, "density_g_per_cm3": 4.86, "formation_energy_eV_per_atom": -2.421, "band_gap_eV": 3.47, "least_direct_gap_eV": 3.47, "magnetic_order": "none"}, "structure": {"cell": {"a": 4.732, "c": 3.156}, "sites": [["Zn", "2a", 0, 0, 0], ["F", "4f", 0.3035, 0.3035, 0]], "relaxed_in": "vdW-DF3-opt2", "starting_structure": "a measured one from the Crystallography Open Database", "before_relaxation": {"space_group": "P4_2/mnm", "cell": {"a": 4.704, "c": 3.134}, "sites": [["Zn", "2a", 0, 0, 0], ["F", "4f", 0.3035, 0.3035, 0]]}}, "measured": ["Measured at 293 K: a = 4.704 Å and c = 3.134 Å (O'Toole and Streltsov, Acta Crystallographica B, 2001; COD 2103615). The relaxed volume is 1.9% larger. In the measured cell, the relaxed fractional coordinates put every atom within 0.01 Å of its measured place."], "notes_on_the_results": {"notes": ["Relaxed ZnF₂: space group P4_2/mnm, 6 atoms in the primitive cell, 11.78 Å³ per atom, 4.86 g/cm³", "Neighbours: Zn has 6 F (2 at 2.03 and 4 at 2.05 Å) [ZnF₆ octahedron, angles 80 to 100°]. F has 3 Zn (1 at 2.03 and 2 at 2.05 Å). The shortest Zn–Zn distance is 3.16 Å.", "Formation energy: −2.421 eV per atom, from hcp Zn (space group P6_3/mmc) and F₂ molecules.", "Magnetism: no moments survive from a start with parallel spins.", "Band gap (vdW-DF3-opt2): 3.47 eV, direct, at Γ."]}, "run_times": {"this_calculation": ["VASP, vdW-DF3-opt2 single point, 2 runs (6 atoms): 24 s (300 k-points) and 25 s (72 k-points, spin-polarised, light settings) on 16 vCPUs.", "The learned potential PET-OMat, finite-difference Hessian to precondition DFT's relaxation (6 atoms): 8 s on 4 vCPUs (AMD EPYC).", "VASP, vdW-DF3-opt2 relaxation (6 atoms, 72 k-points, 3 steps): 29 s on 16 vCPUs (AMD EPYC).", "VASP, vdW-DF3-opt2 single point with band energies (6 atoms, 175 k-points, bands at 110 k-points): 29 s on 16 vCPUs (AMD EPYC).", "Together these used 29 vCPU-minutes."]}}